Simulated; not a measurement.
{"formula": "Yb4Bi3O12", "space_group": "P1", "property": "orbital make-up of the electronic states", "method": {"name": "r²SCAN, with Löwdin's projections of the states", "program": "our DFT code", "known_error": "In our tests on 61 crystals, our DFT code and VASP agreed within 0.05 eV on a centre and 1 point on a share nine times in ten, but another choice of orbitals often changes a share by 10 to 60% of itself, and typically moves a centre by 0.1 eV, or by 0.3 for an early metal's d and 0.7 for a metal's p."}, "notes": ["Our DFT code projects the states on free atoms' orbitals, made orthogonal by Löwdin's method, and our own script averages over energy, so counts and shares are approximate.", "A shell's centre is the mean energy of the middle 80% of its filled states, over all its element's atoms, and its marks are the means around their 10% and 90% points. Its count includes its share of the bonds, so a formally empty shell has one too.", "What a shell has below the lowest energy that is counted, as in the 2s bands of N, O and F, is left out, so its count can be short.", "Energies are from the valence-band top, and states are counted down to −12 eV, or −17 for Bi 6s. A shell may have gaps between its marks, so its centre is a mean and needn't be a level. Weight in a distant band can pull a mark far out, and the centre too.", "The shares of the highest filled and the lowest empty state are means over any states that are degenerate with them. Those within 0.3 eV can differ, since a flatter band nearby can outweigh that state.", "The rest of the states lies in shells that aren't named, such as most elements' outer s, or in no orbital, as between the atoms. Most metals' empty p shells aren't projected on, so their neighbours' counts and shares take in part of that weight.", "The d shell of Yb is wide enough to take in part of the neighbours' states, so its weight in the filled states can be too high.", "These states are calculated without spin–orbit coupling, which would split Bi 6p and Yb 4f.", "The remaining notes are on the crystal's structure and ground state.", "r²SCAN binds trivalent Yb too weakly, by about 0.6 eV for each Yb atom beyond its usual error, and divalent YbCl₂ by 0.4, in our tests against measurement. It also puts Yb's filled 4f levels too high, which narrows the gap of a compound of divalent Yb or closes it.", "Beside the open 4f shell of trivalent Ce, Eu or Yb, the gap in r²SCAN usually opens at the 4f levels, and was 4 to 8 times too narrow in our tests on five oxides.", "r²SCAN can choose the wrong magnetic order, or give one to a crystal that really has none."], "caution": "The crystal's structure or ground state is in some doubt; see the notes after the results.", "structure": {"cell": {"a": 6.484, "b": 6.493, "c": 6.548, "alpha": 99.42, "beta": 98.98, "gamma": 99.02}, "sites": [["Yb", "1a", 0, 0, 0], ["Yb", "1a", 0.0876, 0.5559, 0.2513], ["Yb", "1a", 0.3006, 0.1651, 0.5274], ["Yb", "1a", 0.8404, 0.4682, 0.7017], ["Bi", "1a", 0.3738, 0.7178, 0.7819], ["Bi", "1a", 0.5521, 0.2603, 0.0749], ["Bi", "1a", 0.7011, 0.8681, 0.3989], ["O", "1a", 0.0133, 0.9294, 0.3386], ["O", "1a", 0.1042, 0.6804, 0.9622], ["O", "1a", 0.12, 0.4405, 0.56], ["O", "1a", 0.267, 0.2757, 0.2154], ["O", "1a", 0.2676, 0.0513, 0.8199], ["O", "1a", 0.3801, 0.7947, 0.4216], ["O", "1a", 0.5195, 0.4262, 0.8094], ["O", "1a", 0.6345, 0.9215, 0.0834], ["O", "1a", 0.648, 0.1764, 0.4873], ["O", "1a", 0.7433, 0.547, 0.316], ["O", "1a", 0.7873, 0.8083, 0.7025], ["O", "1a", 0.8761, 0.2941, 0.9826]], "relaxed_in": "r²SCAN", "starting_structure": "a guess, made by putting other elements into another crystal's structure, and relaxing or resizing it with learned potentials"}, "values": {"filled_shells": {"Yb 5d": {"electrons_per_atom": 1.1, "centre_eV": -3.6, "lower_mark_eV": -6.2, "upper_mark_eV": -1.9}, "Yb 4f": {"electrons_per_atom": 13.1, "centre_eV": -1.81, "lower_mark_eV": -2.9, "upper_mark_eV": -0.8}, "Bi 6s": {"electrons_per_atom": 1.4, "centre_eV": -8.64, "lower_mark_eV": -10.2, "upper_mark_eV": -0.8}, "Bi 6p": {"electrons_per_atom": 1.2, "centre_eV": -4.6, "lower_mark_eV": -5.5, "upper_mark_eV": -2.8}, "O 2p": {"electrons_per_atom": 4.9, "centre_eV": -2.96, "lower_mark_eV": -5.1, "upper_mark_eV": -1.4}}, "shares_within_0.3_eV_of_the_valence_band_top_percent": {"O 2p": 62, "Bi 6s": 20, "Yb 4f": 11, "Yb 5d": 3, "Bi 6p": 1, "the rest": 3}, "shares_within_0.3_eV_of_the_conduction_band_bottom_percent": {"Yb 4f": 71, "O 2p": 21, "Bi 6s": 5, "Yb 5d": 1, "Bi 6p": 1, "the rest": 2}, "shares_of_the_highest_filled_state_percent": {"O 2p": 63, "Bi 6s": 20, "Yb 4f": 10, "Yb 5d": 2, "Bi 6p": 1, "the rest": 3}, "shares_of_the_lowest_empty_state_percent": {"O 2p": 45, "Yb 4f": 31, "Bi 6s": 17, "Yb 5d": 4, "Bi 6p": 1, "the rest": 2}}, "ground_state": {"method": "r²SCAN", "program": "our DFT code", "energy_above_hull_meV_per_atom": 14, "magnetic_order": "antiferromagnetic"}, "notes_on_the_results": {"notes": ["The remaining notes are on the crystal's structure and ground state.", "The ground state's band edges weren't searched for again with spin–orbit coupling, so its gap with that may be too wide."]}, "run_times": {"this_property": ["Our DFT code, r²SCAN single point with density of states, with its SCF unconverged (38 atoms, 75 k-points, 405-point k-mesh for the density of states, spin-polarised): 13 min on 16 vCPUs (Intel Xeon).", "Our DFT code, r²SCAN single point with density of states (38 atoms, 75 k-points, 405-point k-mesh for the density of states, spin-polarised): 27 min on 32 vCPUs (Intel Xeon).", "Together these used 18 vCPU-hours."]}}